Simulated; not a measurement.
{"formula": "CaF2", "space_group": "Fm-3m", "property": "a dopant's or impurity's charge states, levels and formation energy", "of": {"defect": "Sr on Ca's site"}, "series": ["Guests on Ca's site in CaF2 (Fm-3m)", "Sr on Ca's site in different crystals"], "results": {"r²SCAN": {"method": {"name": "r²SCAN supercell at one k-point, searched from several starting structures in PBEsol, corrected for its size, and set against HSE06's band edges, with the energies of the states that are stable or nearly so from a larger supercell of 117 atoms", "program": "VASP 6.6.1 for the supercells and the alignment of the band edges, and our DFT code for the host's permittivities, gap in HSE06 and competing phases, with our own scripts for the search, the relaxations and the size correction", "known_error": "As it's run here, against 16 measured levels of s and p elements on a site (12 in Si or Ge), this method was 0.09 eV off on average, or 7% of the gap (34% at worst), where guessing mid-gap is 31% off. That passed our mark. It gave no value for 2 more. The tests of the method as it's run here weren't blind: the calculation, and our rules for which values count, were refined after results on those cases had been seen, though nothing was fitted to them. Formation energies were checked only for 8 interstitial 3d metals in Si, and were 0.43 eV (16%) from measured ones on average, and mostly too low.", "formation_energies": "They are VASP's, all raised by 0.01 eV, which is our DFT code's difference from it on single points at a charge of 0, each with its own elements. That is because VASP's PAW files here are lighter."}, "values": {"host_band_gap_in_HSE06_eV": 9.44, "stable_charges": [0], "transition_levels": [], "formation_energy_with_fermi_level_at_valence_band_top_eV": {"0": 0.19}, "formation_energy_with_fermi_level_in_mid_gap_eV": 0.19, "growth_for_these_energies": {"favours_the_defect": "most", "chemical_potentials_from_elements_at_0_K_eV": {"Sr": 0.0, "Ca": -0.02}, "in_equilibrium_with": ["solid SrF₂ from the Materials Project"]}}, "bader_charges": {"method": "Bader's partition of r²SCAN's density in our DFT code, on VASP's structures and spins, in units of e. They are usually much smaller than formal charges.", "by_the_cell's_charge": {"0": {"guest": 1.7, "atom_that_it_replaces": 1.69, "nearest_neighbours": [{"element": "F", "count": 8, "mean_charge": -0.85, "in_the_perfect_crystal": -0.85}]}}}, "second_code": {"method": "Our DFT code repeated the stable states in r²SCAN as single points on VASP's structures and spins, with its own PAW files and its own energies of the elements. It then searched each for a lower electronic state, with the spin free and the atoms held. The structures, the band edges, any change in a larger supercell and any hydrogen-like estimate are taken from the first calculation, so those aren't checked. For a localised carrier only the closed shell at its structure was repeated, since its energy is taken from that.", "formation_energy_from_the_elements_in_mid_gap": {"VASP_eV": 0.2, "dft_eV": 0.21, "difference_as_percent": 5.5}, "search_by_charge": {"0": "It found no state more than 0.05 eV lower."}}}, "HSE06": {"method": {"name": "HSE06 supercell at one k-point, with the atoms relaxed from where r²SCAN left them after a search in PBEsol, and corrected for its size, with r²SCAN's changes of energy in a larger supercell of 117 atoms", "program": "Our DFT code, after the semilocal runs in VASP 6.6.1, with our own scripts for the search, the relaxations and the size correction", "known_error": "As it's run here, against 18 measured levels of s and p elements on a site (13 in Si or Ge), this method was 0.08 eV off on average, or 9% of the gap (36% at worst), and mostly too high, where guessing mid-gap is 32% off. That passed our mark. The tests of the method as it's run here weren't blind: the calculation, and our rules for which values count, were refined after results on those cases had been seen, though nothing was fitted to them."}, "values": {"host_band_gap_eV": 9.44, "stable_charges": null, "transition_levels": [{"charges": "+1/0", "above_valence_band_eV": null, "below_conduction_band_eV": null}]}}, "DD-RSH-CAM": {"method": {"name": "DD-RSH-CAM supercell at one k-point, with the atoms relaxed from where r²SCAN left them after a search in PBEsol, and corrected for its size, with r²SCAN's changes of energy in a larger supercell of 117 atoms", "program": "Our DFT code, after the semilocal runs in VASP 6.6.1, with our own scripts for the search, the relaxations and the size correction", "known_error": "As it's run here, against 16 measured levels of s and p elements on a site (13 in Si or Ge), this method was 0.10 eV off on average, or 10% of the gap (42% at worst), and mostly too high, where guessing mid-gap is 31% off. That passed our mark. It gave no value for 2 more. The tests of the method as it's run here weren't blind: the calculation, and our rules for which values count, were refined after results on those cases had been seen, though nothing was fitted to them."}, "values": {"host_band_gap_eV": 13.34, "stable_charges": null, "transition_levels": [{"charges": "+1/0", "above_valence_band_eV": null, "below_conduction_band_eV": null}]}}}, "agreement": "This defect has settled charges or levels only in r²SCAN, so no other functional confirms them.", "formation_energy_from_the_elements_in_mid_gap": {"about": "The guest comes from its element at 0 K, and any atom that it replaces returns to its own, so no compound limits their chemical potentials. The Fermi level is in the middle of HSE06's gap, and each method has its own lowest charge there. The elements have r²SCAN's structures and magnetic orders in each method, but for weak moments and moves worth under 0.05 eV, and any change that r²SCAN found in a larger supercell is added in each. Unless it's noted otherwise, the r²SCAN and rev-vdW-DF2 values are VASP's, shifted by our DFT code's difference from it on single points in r²SCAN. The HSE06 value comes from the same code and supercells as its levels, with no dispersion forces. The rev-vdW-DF2 value comes from single points in VASP on r²SCAN's structures and spins, at each charge within 0.5 eV of the lowest in r²SCAN. HSE06's and rev-vdW-DF2's formation energies haven't been checked against measurements.", "r²SCAN": {"program": "VASP, shifted towards our DFT code", "charge": 0, "energy_eV": 0.21}, "HSE06": {"program": "our DFT code", "charge": 0, "energy_eV": 0.23, "by_charge_with_fermi_level_at_valence_band_top_eV": {"0": 0.23}}, "rev-vdW-DF2": {"program": "VASP, shifted towards our DFT code", "charge": 0, "energy_eV": 0.25}, "agreement": {"on_the_sign": "they agree", "spread_eV": 0.04, "spread_as_percent_of_the_mean_size": 17}}, "explaining_quantities": {"about": "These are for the first supercell, and the charges that came out stable, except those whose energy is only an estimate. Each functional relaxes from the last one's structure, and stops once it's predicted to gain under 8 meV more (16 in r²SCAN, after its first step), so distances may be a few hundredths of an Å off its own minimum, or still the last one's. One k-point can split bonds that should be equal, by as much as 6% for a soft centre in a narrow gap, and so a splitting of that size doesn't show a real distortion. A guest's move off its site may be false too. Orbitals are Kohn–Sham ones at the supercell's one k-point, which misses the band edges, and count from that functional's own valence-band top with no correction for the cell's charge, so they aren't transition levels. The nearest atoms needn't all be bonded.", "host_band_edges_on_r²SCAN's_structure_with_the_mean_potentials_aligned": {"r²SCAN": {"valence_band_top_eV": 0.0, "conduction_band_bottom_eV": 8.04}, "HSE06": {"valence_band_top_eV": -1.04, "conduction_band_bottom_eV": 8.41}}, "host_static_permittivity_in_r²SCAN_principal_values": [7.2, 7.2, 7.2], "r²SCAN": {"moments_and_shares": "within VASP's atomic spheres", "nearest_atoms_of_the_replaced_atom_Å": {"F": [2.35, 2.35, 2.35, 2.35, 2.35, 2.35, 2.35, 2.35]}, "by_charge": {"+1": {"is_settled": false, "nearest_atoms_Å": {"F": [2.39, 2.4, 2.4, 2.43, 2.43, 2.43, 2.44, 2.62]}, "guest_off_its_site_Å": 0.06, "largest_move_of_a_host_atom_Å": 0.37, "percent_of_the_trapped_carrier_on_the_guest": 1}, "0": {"no_atom_moved_in_this_functional": true, "nearest_atoms_Å": {"F": [2.44, 2.44, 2.44, 2.44, 2.44, 2.44, 2.44, 2.44]}, "guest_off_its_site_Å": 0.0, "largest_move_of_a_host_atom_Å": 0.09, "the_cell's_moment_μB": 0, "highest_filled_orbital": {"eV": -0.05, "percent_on_the_guest": 0}, "lowest_empty_orbital": {"eV": 8.61, "percent_on_the_guest": 6}}}}, "HSE06": {"moments_and_shares": "Hirshfeld's and Voronoi's, in our DFT code", "nearest_atoms_of_the_replaced_atom_Å": {"F": [2.35, 2.35, 2.35, 2.35, 2.35, 2.35, 2.35, 2.35]}, "by_charge": {"+1": {"is_settled": false, "nearest_atoms_Å": {"F": [2.39, 2.4, 2.4, 2.43, 2.43, 2.44, 2.45, 2.64]}, "guest_off_its_site_Å": 0.06, "largest_move_of_a_host_atom_Å": 0.4, "the_cell's_moment_μB": 1, "moment_on_the_guest_μB": 0.01, "highest_filled_orbital": {"eV": -0.09, "percent_on_the_guest": 0}, "lowest_empty_orbital": {"eV": 2.6, "percent_on_the_guest": 0}}, "0": {"is_settled": false, "no_atom_moved_in_this_functional": true, "nearest_atoms_Å": {"F": [2.44, 2.44, 2.44, 2.44, 2.44, 2.44, 2.44, 2.44]}, "guest_off_its_site_Å": 0.0, "largest_move_of_a_host_atom_Å": 0.09, "the_cell's_moment_μB": 0, "highest_filled_orbital": {"eV": -0.06, "percent_on_the_guest": 0}, "lowest_empty_orbital": {"eV": 10.03, "percent_on_the_guest": 1}}}}, "DD-RSH-CAM": {"moments_and_shares": "Hirshfeld's and Voronoi's, in our DFT code", "nearest_atoms_of_the_replaced_atom_Å": {"F": [2.35, 2.35, 2.35, 2.35, 2.35, 2.35, 2.35, 2.35]}, "by_charge": {"+1": {"is_settled": false, "nearest_atoms_Å": {"F": [2.39, 2.39, 2.41, 2.43, 2.43, 2.44, 2.45, 2.63]}, "guest_off_its_site_Å": 0.04, "largest_move_of_a_host_atom_Å": 0.43, "the_cell's_moment_μB": 1, "moment_on_the_guest_μB": 0.0, "highest_filled_orbital": {"eV": -0.11, "percent_on_the_guest": 0}, "lowest_empty_orbital": {"eV": 7.94, "percent_on_the_guest": 1}}, "0": {"is_settled": false, "no_atom_moved_in_this_functional": true, "nearest_atoms_Å": {"F": [2.44, 2.44, 2.44, 2.44, 2.44, 2.44, 2.44, 2.44]}, "guest_off_its_site_Å": 0.0, "largest_move_of_a_host_atom_Å": 0.09, "the_cell's_moment_μB": 0, "highest_filled_orbital": {"eV": -0.06, "percent_on_the_guest": 0}, "lowest_empty_orbital": {"eV": 13.95, "percent_on_the_guest": 1}}}}}, "structure": {"host": {"relaxed_in": "r²SCAN", "relaxed_by": "our DFT code", "cell": {"a": 5.438}, "sites": [["Ca", "4a", 0, 0, 0], ["F", "8c", 0.25, 0.25, 0.25]], "starting_structure": "a measured one from the Crystallography Open Database"}, "defect_in_r²SCAN": {"supercell_vectors_Å": [[-2.719, 5.438, 8.157], [8.157, 5.438, 2.719], [-8.157, 5.438, -2.719]], "the_16_nearest_atoms_from_the_guest_by_charge_Å": {"+1, not settled": [["F", 1.4, -1.38, -1.37], ["F", -1.43, -1.38, -1.34], ["F", -1.26, 1.45, 1.44], ["F", -1.41, -1.35, 1.44], ["F", -1.41, 1.42, -1.37], ["F", 1.38, 1.48, -1.35], ["F", 1.38, -1.37, 1.47], ["F", 1.7, 1.4, 1.41], ["Ca", -0.06, -2.7, -2.69], ["Ca", -2.75, -2.63, 0.11], ["Ca", 2.72, 0.04, -2.68], ["Ca", 2.69, -2.72, 0.04], ["Ca", -2.75, 0.05, -2.71], ["Ca", -2.72, 2.75, 0.03], ["Ca", -0.03, 2.76, -2.72], ["Ca", -2.73, 0.04, 2.76]], "0": [["F", 1.41, 1.41, 1.41], ["F", 1.41, -1.41, -1.41], ["F", 1.41, 1.41, -1.41], ["F", 1.41, -1.41, 1.41], ["F", -1.41, -1.41, 1.41], ["F", -1.41, 1.41, -1.41], ["F", -1.41, -1.41, -1.41], ["F", -1.41, 1.41, 1.41], ["Ca", 2.74, 0.0, -2.73], ["Ca", 2.73, 0.0, 2.74], ["Ca", -2.73, 0.0, -2.74], ["Ca", -2.74, 0.0, 2.73], ["Ca", 2.73, 2.74, 0.0], ["Ca", 0.0, -2.74, -2.73], ["Ca", 0.0, 2.74, 2.74], ["Ca", 0.0, -2.74, 2.74]]}}}, "notes": {"on all the methods": ["Charges from +2 to −2 were calculated, in a supercell of 60 atoms whose images lie 10.2 Å apart. There, at one mean-value k-point, away from Γ, VASP relaxed 18 defect structures with PBEsol, and then, with r²SCAN, the best at each charge that the defect held. A relaxation stops, often at its first step in the second functional, once it is predicted to gain under 4 meV more in the first or 8 meV in the second (16 after its first step), and that gain is counted. One that runs out of steps may have up to 50 meV left. The size correction (after Kumagai and Oba) uses a static permittivity of 7.2. Of the structures in PBEsol, 4 began from random distortions, at a charge of 0. Where PBEsol left other forms near the best there, the lowest few were relaxed in r²SCAN too. That stage found no clearly lower state that is counted.", "An electron that might trap itself beside it wasn't sought.", "Only the nearest neighbours are listed, so longer bonds may be left out.", "Every value leaves out spin–orbit coupling, which in r²SCAN hardly changes the host's gap.", "The host was relaxed with its symmetry kept. On a coarser k-mesh that both codes took, VASP's gap with the supercell's PAW files differs from our DFT code's in HSE06 by −0.006 eV (−0.1%), and in DD-RSH-CAM by −0.030 eV (−0.2%).", "DD-RSH-CAM's share of exact exchange comes from the electronic permittivity in r²SCAN, and wasn't made self-consistent. Fitted to the screening in the random-phase approximation on r²SCAN's bands, its inverse range is 1.51 Å⁻¹.", "The search can still miss a lower structure. In 91 settled defects of a random sample, twelve further random starting structures at each charge that they held lowered the least energy at some Fermi level by over 0.1 eV in 11, in r²SCAN's first supercell. The median of those falls was 0.4 eV (17% of the gap), and the largest 1.9 eV. Counting unstable charges too, 27 of 424 states fell by over 0.1 eV. This record's values include no such further random structures.", "To scale any error here, 0.1 eV is 1.1% of this crystal's gap in HSE06. The tests and other runs of ours that the methods' notes cite mostly used earlier builds of the programs."], "on r²SCAN": ["Aligned by the mean electrostatic potential, HSE06's valence-band top lies 1.04 eV below r²SCAN's, and its conduction-band bottom 0.37 eV above r²SCAN's, whose gap is 8.04 eV with the supercell's settings. Unless it is said below, a deep level stays put while those edges move, so its depth changes by that edge's shift.", "With r²SCAN, VASP also relaxed the states that are stable or nearly so in a larger supercell, of 117 atoms whose images lie 12.8 Å apart, and corrected them likewise. That changed their energies by +0.08 eV at +1 with the hole trapped and 0.00 eV at 0. The results include those changes, while the structures and the relaxation that follows a capture are the first cell's. Any other charge takes the change of the nearest one that was repeated without a trapped carrier. Counting from the valence-band top, the first cell alone gave (+1/0) at 1.81 eV. Not all of that is settled.", "At a charge of 0, it has 8 F at 2.44 Å, where Ca had 8 F at 2.35 Å. At a charge of +1 the defect has the localised hole. It is shared by two F, which close from 2.68 to 1.98 Å and hold 52% and 43% of its orbital.", "The following capture's numbers are only for information, and aren't settled, since the energy of one of its two charges isn't. At a charge of +1 the defect can capture an electron from the conduction-band bottom, which frees 7.72 eV. The atoms then move, by 3.9 amu^½ Å in mass-weighted distance, and give 2.81 eV to phonons, so the emission peaks at 4.90 eV. Of that relaxation, 0.63 eV is the correction for the cell's size, mostly for the ions' polarisation beyond it. The motion and its forces are only those within the cell. By the forces that set off that motion, the phonons' mean energy is 53 meV, and so the Huang–Rhys factor is 53. That makes the band 0.91 eV wide at half its height in the cold, and 1.04 eV at 300 K. The two states' parabolas cross 2.1 eV up, which is the classical barrier to capture without light. Any error in HSE06's gap passes into these energies.", "A hole traps itself beside it by 1.73 eV, and in the perfect crystal by 1.76 eV, so the defect hardly binds it, and the energy and levels at a charge of +1 aren't counted.", "These numbers aren't settled, and are only for information. With the Fermi level at the valence-band top, the formation energy came out at −1.54 eV at a charge of +1. A localised carrier's energy is from an orbital of the distorted cell without it, and moves with its band edge from r²SCAN to HSE06. Counted from the valence-band top, the runs put the level (+1/0) at 1.73 eV.", "F₂ is taken as no richer than at 1000 K and 1 bar, and all else is at 0 K.", "HSE06 often makes so wide a gap too narrow, by a few tenths of an eV or, in the widest, by over 2 eV, so levels may lie further from one edge or both than is given, and one just inside the true gap may be missed. The edges' error also passes into the formation energies of charged states, and of those with a shallow or localised carrier.", "The chemical potentials rest on energies at 0 K in r²SCAN, by our DFT code, of the elements, the host and any competing phases, each relaxed within its symmetry and searched for lower magnetic states in small cells. Those phases were picked from lists of known and predicted crystals by earlier calculations and learned potentials' estimates, so one may have been missed. Unmeasured cells that seem to be only the host with a little of the guest weren't counted.", "The formation energy depends only on the difference between the two chemical potentials, and other pairs may give the same."], "on HSE06": ["Our DFT code then relaxed the perfect cell and two of the defect's structures in HSE06, on the same lattice. The perfect cell's atoms hardly moved. The valence-band top is the perfect cell's highest level, moved by HSE06's step from its k-point to the true top, and the gap of 9.4 eV is HSE06's by our DFT code.", "The study in r²SCAN has these doubts. A hole traps itself beside it by 1.73 eV, and in the perfect crystal by 1.76 eV, so the defect hardly binds it, and the energy and levels at a charge of +1 aren't counted. The hybrid started only from its structures, so a level beside a charge of +1 isn't settled here either.", "At each structure's end our DFT code searched for a lower electronic state, with the net spin free. The atoms were held in that search, so it can miss a state that is lower only once they have moved. For the states that count it found none more than 0.03 eV lower.", "With r²SCAN, VASP also relaxed the states that are stable or nearly so in a larger supercell, of 117 atoms whose images lie 12.8 Å apart, and corrected them likewise. That changed their energies by +0.08 eV at +1 and 0.00 eV at 0. HSE06 wasn't run in that cell, and its energies at those charges are given the same changes. Any other charge takes the change of the nearest one that was repeated without a trapped carrier. Where its own hole is spread and not trapped, that state takes the change of the one without it.", "As the Fermi level rises through the gap, the defect's charge seems to go from +1 to 0. (+1/0) isn't settled, and came out 0.35 eV above the valence-band top and 9.09 eV below the conduction-band bottom. No negative state was found to be stable in the gap.", "Counting from the valence-band top, the study from r²SCAN's energies, in the same gap, has (+1/0) at 1.73 eV. That study's energy at a charge of +1 isn't plain r²SCAN's, whose self-interaction tends to spread a carrier. The trapped hole's energy is taken from its orbital, as calculated in the same structure without that carrier. Not all of that study's levels are settled.", "At a charge of 0, it has 8 F at 2.44 Å, where Ca had 8 F at 2.35 Å. At a charge of +1, with one unpaired electron and 96% of the atoms' spin on two F, it has 8 F at 2.39 to 2.64 Å, where Ca had 8 F at 2.35 Å.", "The defect's own relaxation in HSE06 gained 0.02 eV at +1 and 0.00 eV at 0. With self-interaction taken out, the study in r²SCAN traps a hole 1.73 eV from the valence-band top, at a charge of +1. Methods can differ by half an eV or more on such a carrier, even on one structure.", "The following capture's numbers are only for information, and aren't settled, since its level isn't. At a charge of +1 the defect can capture an electron from the conduction-band bottom, which frees 9.09 eV. The atoms then move, by 4.1 amu^½ Å in mass-weighted distance, and give 3.13 eV to phonons, so the emission peaks at 5.96 eV. Of that relaxation, 0.59 eV is the correction for the cell's size, mostly for the ions' polarisation beyond it. The motion and its forces are only those within the cell. By the forces that set off that motion, the phonons' mean energy is 55 meV, and so the Huang–Rhys factor is 57. That makes the band 0.98 eV wide at half its height in the cold, and 1.10 eV at 300 K. The two states' parabolas cross 2.8 eV up, which is the classical barrier to capture without light. Any error in HSE06's gap passes into these energies.", "HSE06 often makes so wide a gap too narrow, by a few tenths of an eV or, in the widest, by over 2 eV, so levels may lie further from one edge or both than is given, and one just inside the true gap may be missed.", "The search can miss holes that are trapped on separate anions, and the hybrid was given a further start for them only where its notes say so, on one choice of atoms. So a state with several holes may lie lower than any here, by some tenths of an eV or more, which would move or add levels on the valence band's side."], "on DD-RSH-CAM": ["Our DFT code then relaxed the perfect cell and two of the defect's structures in DD-RSH-CAM, on the same lattice. The perfect cell's atoms hardly moved. The valence-band top is the perfect cell's highest level, moved by DD-RSH-CAM's step from its k-point to the true top, and the gap of 13.3 eV is DD-RSH-CAM's by our DFT code. DD-RSH-CAM's share of exact exchange falls from 100% at short range to 46% at long range, which is the inverse of the crystal's electronic permittivity, and is half way between at 0.3 Å.", "The study in r²SCAN has these doubts. A hole traps itself beside it by 1.73 eV, and in the perfect crystal by 1.76 eV, so the defect hardly binds it, and the energy and levels at a charge of +1 aren't counted. The hybrid started only from its structures, so a level beside a charge of +1 isn't settled here either.", "At each structure's end our DFT code searched for a lower electronic state, with the net spin free. The atoms were held in that search, so it can miss a state that is lower only once they have moved. For the states that count it found none more than 0.03 eV lower.", "With r²SCAN, VASP also relaxed the states that are stable or nearly so in a larger supercell, of 117 atoms whose images lie 12.8 Å apart, and corrected them likewise. That changed their energies by +0.08 eV at +1 and 0.00 eV at 0. DD-RSH-CAM wasn't run in that cell, and its energies at those charges are given the same changes. Any other charge takes the change of the nearest one that was repeated without a trapped carrier. Where its own hole is spread and not trapped, that state takes the change of the one without it.", "As the Fermi level rises through the gap, the defect's charge seems to go from +1 to 0. (+1/0) isn't settled, and came out 3.00 eV above the valence-band top and 10.35 eV below the conduction-band bottom. No negative state was found to be stable in the gap.", "Counting from the valence-band top, the study from r²SCAN's energies, in HSE06's gap of 9.4 eV, has (+1/0) at 1.73 eV. That puts (+1/0) 7.72 eV below HSE06's conduction-band bottom. That study's energy at a charge of +1 isn't plain r²SCAN's, whose self-interaction tends to spread a carrier. The trapped hole's energy is taken from its orbital, as calculated in the same structure without that carrier. Not all of that study's levels are settled.", "At a charge of 0, it has 8 F at 2.44 Å, where Ca had 8 F at 2.35 Å. At a charge of +1, with one unpaired electron and 97% of the atoms' spin on two F, it has 8 F at 2.39 to 2.63 Å, where Ca had 8 F at 2.35 Å.", "The defect's own relaxation in DD-RSH-CAM gained 0.07 eV at +1 and 0.00 eV at 0. With self-interaction taken out, the study in r²SCAN traps a hole 1.73 eV from the valence-band top, at a charge of +1. Methods can differ by half an eV or more on such a carrier, even on one structure.", "The following capture's numbers are only for information, and aren't settled, since its level isn't. At a charge of +1 the defect can capture an electron from the conduction-band bottom, which frees 10.35 eV. The atoms then move, by 4.2 amu^½ Å in mass-weighted distance, and give 3.49 eV to phonons, so the emission peaks at 6.85 eV. Of that relaxation, 0.60 eV is the correction for the cell's size, mostly for the ions' polarisation beyond it. The motion and its forces are only those within the cell. By the forces that set off that motion, the phonons' mean energy is 61 meV, and so the Huang–Rhys factor is 57. That makes the band 1.09 eV wide at half its height in the cold, and 1.20 eV at 300 K. The two states' parabolas cross 3.4 eV up, which is the classical barrier to capture without light. Any error in DD-RSH-CAM's gap passes into these energies.", "In our tests on seven alkali halides, DD-RSH-CAM's gap was within 0.45 eV of the measured one in five, and 0.8 and 1.3 eV too wide in the two fluorides. So this gap may be too wide, and levels may lie nearer one edge or both than is given.", "The search can miss holes that are trapped on separate anions, and the hybrid was given a further start for them only where its notes say so, on one choice of atoms. So a state with several holes may lie lower than any here, by some tenths of an eV or more, which would move or add levels on the valence band's side."]}, "run_times": ["HSE06 single point, with a search for lower states, in our DFT code, 2 runs (60 atoms): 109 to 194 s each on 8 vCPUs (AMD EPYC).", "HSE06 relaxation, with a search for lower states, in our DFT code, 3 runs (60 atoms): 82 to 346 s each on 8 vCPUs (AMD EPYC).", "HSE06 band edges of the host in our DFT code (3 atoms): 7 s on 16 vCPUs (AMD EPYC).", "DD-RSH-CAM single point, with a search for lower states, in our DFT code, 2 runs (60 atoms): 152 to 270 s each on 8 vCPUs (AMD EPYC).", "DD-RSH-CAM relaxation, with a search for lower states, in our DFT code, 3 runs (60 atoms): 139 to 939 s each on 8 vCPUs (AMD EPYC, Intel Xeon).", "DD-RSH-CAM band edges of the host in our DFT code (3 atoms): 8 s on 16 vCPUs (AMD EPYC).", "HSE06 single point of a reference in our DFT code, 2 runs (1 atoms): 13 to 17 s each on 8 vCPUs (AMD EPYC).", "r²SCAN single point, with a search for lower states, in our DFT code, 3 runs (60 atoms): 30 to 67 s each on 8 vCPUs (AMD EPYC, Intel Xeon).", "r²SCAN single point of a reference in our DFT code, 2 runs (1 atoms): 3 to 6 s each on 8 vCPUs (AMD EPYC, Intel Xeon)."]}